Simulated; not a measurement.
{"formula": "Pb2BrCl3", "space_group": "P3m1", "property": "orbital make-up of the electronic states", "method": {"name": "r²SCAN+rVV10, with Löwdin's projections of the states", "program": "our DFT code", "known_error": "In our tests on 61 crystals, our DFT code and VASP agreed within 0.05 eV on a centre and 1 point on a share nine times in ten, but another choice of orbitals often changes a share by 10 to 60% of itself, and typically moves a centre by 0.1 eV, or by 0.3 for an early metal's d and 0.7 for a metal's p."}, "notes": ["Our DFT code projects the states on free atoms' orbitals, made orthogonal by Löwdin's method, and our own script averages over energy, so counts and shares are approximate.", "A shell's centre is the mean energy of the middle 80% of its filled states, over all its element's atoms, and its marks are the means around their 10% and 90% points. Its count includes its share of the bonds, so a formally empty shell has one too.", "Energies are from the valence-band top, and states are counted down to −17 eV. A shell may have gaps between its marks, so its centre is a mean and needn't be a level. Weight in a distant band can pull a mark far out, and the centre too.", "The shares of the highest filled and the lowest empty state are means over any states that are degenerate with them. Those within 0.3 eV can differ, since a flatter band nearby can outweigh that state.", "The rest of the states lies in shells that aren't named, such as most elements' outer s, or in no orbital, as between the atoms.", "These states are calculated without spin–orbit coupling, which would split Br 4p and Pb 6p.", "The remaining notes are on the crystal's structure and ground state.", "Without spin–orbit coupling, the gap in r²SCAN+rVV10 of a halide of Tl or Pb is typically about 10% too narrow.", "With spin–orbit coupling a gap in r²SCAN+rVV10 is usually too narrow, so it needn't be nearer the real one than the gap without."], "caution": "The crystal's structure or ground state is in some doubt; see the notes after the results.", "values": {"filled_shells": {"Pb 6s": {"electrons_per_atom": 2.0, "centre_eV": -6.04, "lower_mark_eV": -7.4, "upper_mark_eV": -0.4}, "Pb 6p": {"electrons_per_atom": 1.3, "centre_eV": null, "lower_mark_eV": null, "upper_mark_eV": -1.8}, "Br 4p": {"electrons_per_atom": 5.4, "centre_eV": -1.39, "lower_mark_eV": -3.0, "upper_mark_eV": -0.2}, "Cl 3p": {"electrons_per_atom": 5.5, "centre_eV": -1.9, "lower_mark_eV": -3.4, "upper_mark_eV": -0.6}}, "shares_within_0.3_eV_of_the_valence_band_top_percent": {"Cl 3p": 41, "Br 4p": 39, "Pb 6s": 18, "Pb 6p": 1, "the rest": 1}, "shares_within_0.3_eV_of_the_conduction_band_bottom_percent": {"Pb 6p": 83, "Cl 3p": 3, "Br 4p": 1, "the rest": 13}, "shares_of_the_highest_filled_state_percent": {"Cl 3p": 48, "Br 4p": 33, "Pb 6s": 19}, "shares_of_the_lowest_empty_state_percent": {"Pb 6p": 84, "Cl 3p": 1, "the rest": 14}}, "structure": {"cell": {"a": 4.373, "c": 22.906}, "sites": [["Pb", "1a", 0, 0, 0], ["Pb", "1a", 0, 0, 0.2429], ["Pb", "1b", "1/3", "2/3", 0.4805], ["Pb", "1b", "1/3", "2/3", 0.7235], ["Br", "1a", 0, 0, 0.7975], ["Br", "1c", "2/3", "1/3", 0.9263], ["Cl", "1a", 0, 0, 0.5442], ["Cl", "1b", "1/3", "2/3", 0.0634], ["Cl", "1b", "1/3", "2/3", 0.3063], ["Cl", "1c", "2/3", "1/3", 0.1796], ["Cl", "1c", "2/3", "1/3", 0.4179], ["Cl", "1c", "2/3", "1/3", 0.6604]], "relaxed_in": "r²SCAN+rVV10", "starting_structure": "a calculated one from the Open Quantum Materials Database"}, "ground_state": {"method": "r²SCAN+rVV10", "program": "our DFT code", "energy_above_hull_meV_per_atom": 91, "magnetic_order": "none"}, "notes_on_the_results": {"notes": ["Part of Pb 6p lies far down, among the s bands, which pull its lower mark down to −14.1 eV, and can pull its centre too, which comes out at −4.13 eV, so neither is given as a value.", "The remaining notes are on the crystal's structure and ground state.", "The crystal's relaxation moved far from the starting structure.", "Another structure of this formula, one from Alexandria in space group C2/m, lies 10 meV per atom below the crystal."]}, "run_times": {"this_property": ["Our DFT code, r²SCAN+rVV10 single point with density of states (12 atoms, 147 k-points, 675-point k-mesh for the density of states): 42 s on 16 vCPUs (Intel Xeon)."]}}